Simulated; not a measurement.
{"pair": "Te–Hf", "atomic_numbers": [52, 72], "series": ["Short-range repulsion between Te and another atom", "Short-range repulsion between Hf and another atom"], "about": "The energy of two neutral atoms as they're pushed together, over that of the separate atoms in the same method. It sets how an ion scatters and slows in plasma etching, sputtering and implantation. Each value is that of the lowest electronic state found with the nuclei at rest. A real collision can be too fast to stay in that state, and can eject electrons, and in a solid the neighbours change the last few eV.", "method": "All-electron calculations in PySCF, spin-unrestricted, with scalar relativity (spin-free X2C), Gaussian nuclei, density fitting and no spin–orbit coupling. The basis is Dyall's uncontracted all-electron triple-zeta one, to which we added even-tempered diffuse functions, and d and f functions in its gaps. It has no counterpoise correction. Of the functionals, r²SCAN is the main one, and only ωB97M-V has a term for dispersion.", "search": "At each distance r²SCAN searched the spins and the numbers of filled σ, π, δ and φ orbitals, in the like double-zeta basis, with real orbitals and the symmetry C2v. It moved one electron at a time, tried the neighbouring distances' configurations and orbitals, and tried opposite spins on the two atoms. The other methods ranked up to twelve of its configurations within 2 eV of its lowest, in that basis. Its own lowest few and each of theirs were then run in the triple-zeta basis, where each method gives its lowest. They all start from r²SCAN's orbitals, so they can miss a state that it puts higher or lacks, as where Hartree–Fock would part the two spins further, or slide into another of the same symmetry. No solution's stability was tested, so one may be a saddle point, and too high. For each free atom, up to eight within 2 eV were run in every method. A d-block atom was also run from every high-spin filling of its s and d orbitals, and of their hybrids. Under about 100 eV, Hartree–Fock then made a like search of its own for the pair, and gives the lower of its two results. MP2 and CCSD(T) weren't run on that search's states.", "correlated_methods": "CCSD(T) is unrestricted MP2 in the triple-zeta basis, plus the difference between CCSD(T) and MP2 in the double-zeta one, without its highest empty orbitals. For the pair it's the lowest over the configurations that are lowest in r²SCAN, ωB97M-V or MP2. A run with an amplitude over 0.6 has broken down, and isn't counted, for the pair or for an atom. CCSD(T) also needs the same Hartree–Fock determinant in both bases. So under 100 eV it isn't given where a jump in the difference between their MP2 correlation energies suggests otherwise, as at about 0.2% of points. MP2 and CCSD(T) correlate the outer 40 of the 124 electrons, and are given only at distances where a gap still lies between those and the rest. In MP2 tests of four heavy pairs that freeze shallow shells, that raised the repulsion by up to 4% at 20 to 110 eV, and by up to 16% at a few eV.", "formulas": "ZBL, Kr–C and Molière aren't calculations of this pair. They're the general screened Coulomb formulas that simulators of sputtering and implantation use, with the last two on Firsov's screening length, as in SDTrimSP's manual (Mutzke et al., report IPP 2019-02).", "numerical_checks": "A sample of 89 pairs was searched again, about twice as widely. Atoms with open d shells are the hardest to search, and there is one such atom in 39 of those pairs, and two in 14. Of the sample's 1845 distances, the second search was over 0.05 eV lower at 5 (at worst by 0.08 eV, for Mg–La at 2.2 Å, or 4% of its energy of 2.11 eV), and the first at 4 (at worst by 0.12 eV, for Br–Zr at 2 Å, or 7.1% of its energy of -1.67 eV). At 24 test geometries of 12 pairs, a much finer grid, exact integrals on the same density, and dropping fewer nearly dependent functions each moved r²SCAN's repulsion by at most 0.004 eV, and at most 0.7%.", "lab_check": "This sort of pair hasn't been checked against measurements, which we have only for pairs of noble gases. Pairs of noble gases missed our check against 26 curves of 14 pairs, which were fitted to the scattering of fast beams between 1954 and 1974, and mostly come from one review (Leonas, Sov. Phys. Usp. 15, 266 (1973)). At the middles of those curves, from 0.4 to 78 eV, r²SCAN's closest approach is off by a mean 5.4% (the mark was 5%, the signed mean is +3.7% and the worst 13%), CCSD(T)'s by 5.4% and the ZBL formula's by 9.7%. In its changes between pairs, of a mean 0.61 Å, r²SCAN is off by 21% (the mark was a third), with the right sign in 219 of the 222 over 0.1 Å.", "doubts": ["All the methods lack spin–orbit coupling, which is strong in Hf. In rough tests of six pairs with W, Pt, Pb or Bi (smeared r²SCAN without spin, in the double-zeta basis), it raised the repulsion by 8 to 48% at 2 to 5 eV, and moved it by up to 5% near 35 eV, and by at most 0.6% over 200 eV. So the last few eV are probably too low, and the free atom's spin needn't be the real one's."], "free_atoms_in_r²SCAN": {"Te": {"spin": 2, "highest_filled_level_eV": -5.5}, "Hf": {"spin": 2, "highest_filled_level_eV": -3.78}}, "energies_eV": [{"distance_Å": 0.4, "r²SCAN": 8200.5, "LDA": 8180.3, "PBE0": 8195.4, "ωB97M-V": 8200.7, "Hartree–Fock": 8206.9, "ZBL": 9060.2, "Kr–C": 7927.2, "Molière": 9590.2}, {"distance_Å": 0.45, "r²SCAN": 5642.6, "LDA": 5627.2, "PBE0": 5639.2, "ωB97M-V": 5643.5, "Hartree–Fock": 5647.4, "ZBL": 6384.0, "Kr–C": 5516.9, "Molière": 6934.8}, {"distance_Å": 0.5, "r²SCAN": 4006.8, "LDA": 3993.8, "PBE0": 4004.4, "ωB97M-V": 4008.2, "Hartree–Fock": 4011.9, "ZBL": 4601.8, "Kr–C": 3926.7, "Molière": 5090.3}, {"distance_Å": 0.6, "r²SCAN": 2174.9, "LDA": 2165.4, "PBE0": 2173.9, "ωB97M-V": 2176.9, "Hartree–Fock": 2182.2, "ZBL": 2520.6, "Kr–C": 2097.8, "Molière": 2831.8}, {"distance_Å": 0.7, "r²SCAN": 1241.8, "LDA": 1234.3, "PBE0": 1241.6, "ωB97M-V": 1244.1, "Hartree–Fock": 1250.7, "ZBL": 1455.6, "Kr–C": 1181.9, "Molière": 1623.4}, {"distance_Å": 0.8, "r²SCAN": 731.3, "LDA": 725.3, "PBE0": 731.5, "ωB97M-V": 733.4, "Hartree–Fock": 740.1, "ZBL": 874.5, "Kr–C": 691.4, "Molière": 950.6}, {"distance_Å": 0.9, "r²SCAN": 449.8, "LDA": 444.7, "PBE0": 450.1, "ωB97M-V": 451.5, "Hartree–Fock": 457.8, "ZBL": 542.3, "Kr–C": 415.5, "Molière": 565.6}, {"distance_Å": 1.0, "r²SCAN": 288.2, "LDA": 283.6, "PBE0": 288.4, "ωB97M-V": 289.6, "Hartree–Fock": 295.5, "ZBL": 345.4, "Kr–C": 254.6, "Molière": 340.7}, {"distance_Å": 1.1, "r²SCAN": 189.0, "LDA": 185.1, "PBE0": 189.3, "ωB97M-V": 190.5, "Hartree–Fock": 195.4, "MP2": 188.6, "CCSD(T)": 190.8, "ZBL": 225.2, "Kr–C": 158.4, "Molière": 207.3}, {"distance_Å": 1.2, "r²SCAN": 125.1, "LDA": 121.5, "PBE0": 125.4, "ωB97M-V": 126.3, "Hartree–Fock": 131.1, "MP2": 124.3, "CCSD(T)": 126.2, "ZBL": 150.0, "Kr–C": 99.6, "Molière": 127.2}, {"distance_Å": 1.3, "r²SCAN": 82.85, "LDA": 79.73, "PBE0": 83.13, "ωB97M-V": 83.9, "Hartree–Fock": 88.33, "MP2": 82.09, "CCSD(T)": 83.77, "ZBL": 101.8, "Kr–C": 63.19, "Molière": 78.6}, {"distance_Å": 1.4, "r²SCAN": 55.24, "LDA": 52.55, "PBE0": 55.53, "ωB97M-V": 56.23, "Hartree–Fock": 60.21, "MP2": 54.54, "CCSD(T)": 56.05, "ZBL": 70.33, "Kr–C": 40.38, "Molière": 48.85}, {"distance_Å": 1.5, "r²SCAN": 37.0, "LDA": 34.69, "PBE0": 37.31, "ωB97M-V": 38.02, "Hartree–Fock": 41.61, "MP2": 36.34, "CCSD(T)": 37.82, "ZBL": 49.34, "Kr–C": 25.95, "Molière": 30.52}, {"distance_Å": 1.6, "r²SCAN": 24.02, "LDA": 21.98, "PBE0": 24.31, "ωB97M-V": 24.92, "Hartree–Fock": 28.3, "MP2": 23.37, "CCSD(T)": 24.73, "ZBL": 35.11, "Kr–C": 16.76, "Molière": 19.15}, {"distance_Å": 1.8, "r²SCAN": 8.148, "LDA": 6.21, "PBE0": 8.249, "ωB97M-V": 8.623, "Hartree–Fock": 11.8, "MP2": 7.496, "CCSD(T)": 8.477, "ZBL": 18.42, "Kr–C": 7.074, "Molière": 7.628}, {"distance_Å": 2.0, "r²SCAN": 0.388, "LDA": -1.3, "PBE0": 0.426, "ωB97M-V": 0.697, "Hartree–Fock": 3.448, "MP2": -0.177, "CCSD(T)": 0.506, "ZBL": 10.05, "Kr–C": 3.025, "Molière": 3.076}, {"distance_Å": 2.2, "r²SCAN": -3.066, "LDA": -4.516, "PBE0": -3.024, "ωB97M-V": -2.776, "Hartree–Fock": -0.398, "MP2": -3.475, "CCSD(T)": -3.05, "ZBL": 5.638, "Kr–C": 1.307, "Molière": 1.253}, {"distance_Å": 2.4, "r²SCAN": -4.284, "LDA": -5.552, "PBE0": -4.211, "ωB97M-V": -3.936, "Hartree–Fock": -1.847, "MP2": -4.501, "CCSD(T)": -4.301, "ZBL": 3.232, "Kr–C": 0.569, "Molière": 0.515}], "closest_approach": {"about": "The turning point of a head-on collision with that energy in the centre-of-mass frame, by interpolating each method's energies.", "values": [{"energy_eV": 1, "distance_Å": {"r²SCAN": 1.976, "LDA": 1.919, "PBE0": 1.978, "ωB97M-V": 1.988, "Hartree–Fock": 2.105, "MP2": 1.956, "CCSD(T)": 1.981, "ZBL": 2.84, "Kr–C": 2.264, "Molière": 2.25}, "formulas'_errors_in_%_of_r²SCAN's_distance": {"ZBL": 43.7, "Kr–C": 14.6, "Molière": 13.9}, "of_the_methods_but_Hartree–Fock": {"spread_in_%_of_r²SCAN's_distance": 3.5, "against_ZBL": "all stop the atoms closer together"}}, {"energy_eV": 3, "distance_Å": {"r²SCAN": 1.914, "LDA": 1.867, "PBE0": 1.915, "ωB97M-V": 1.923, "Hartree–Fock": 2.017, "MP2": 1.897, "CCSD(T)": 1.919, "ZBL": 2.427, "Kr–C": 2.002, "Molière": 2.006}, "formulas'_errors_in_%_of_r²SCAN's_distance": {"ZBL": 26.8, "Kr–C": 4.6, "Molière": 4.8}, "of_the_methods_but_Hartree–Fock": {"spread_in_%_of_r²SCAN's_distance": 2.9, "against_ZBL": "all stop the atoms closer together"}}, {"energy_eV": 10, "distance_Å": {"r²SCAN": 1.768, "LDA": 1.737, "PBE0": 1.77, "ωB97M-V": 1.776, "Hartree–Fock": 1.833, "MP2": 1.757, "CCSD(T)": 1.774, "ZBL": 2.002, "Kr–C": 1.719, "Molière": 1.741}, "formulas'_errors_in_%_of_r²SCAN's_distance": {"ZBL": 13.2, "Kr–C": -2.7, "Molière": -1.5}, "of_the_methods_but_Hartree–Fock": {"spread_in_%_of_r²SCAN's_distance": 2.2, "against_ZBL": "all stop the atoms closer together"}}, {"energy_eV": 30, "distance_Å": {"r²SCAN": 1.55, "LDA": 1.533, "PBE0": 1.552, "ωB97M-V": 1.557, "Hartree–Fock": 1.585, "MP2": 1.545, "CCSD(T)": 1.556, "ZBL": 1.648, "Kr–C": 1.467, "Molière": 1.504}, "formulas'_errors_in_%_of_r²SCAN's_distance": {"ZBL": 6.3, "Kr–C": -5.3, "Molière": -3.0}, "of_the_methods_but_Hartree–Fock": {"spread_in_%_of_r²SCAN's_distance": 1.6, "against_ZBL": "all stop the atoms closer together"}}, {"energy_eV": 100, "distance_Å": {"r²SCAN": 1.254, "LDA": 1.246, "PBE0": 1.255, "ωB97M-V": 1.257, "Hartree–Fock": 1.268, "MP2": 1.252, "CCSD(T)": 1.257, "ZBL": 1.305, "Kr–C": 1.199, "Molière": 1.25}, "formulas'_errors_in_%_of_r²SCAN's_distance": {"ZBL": 4.0, "Kr–C": -4.4, "Molière": -0.4}, "of_the_methods_but_Hartree–Fock": {"spread_in_%_of_r²SCAN's_distance": 0.9, "against_ZBL": "all stop the atoms closer together"}}, {"energy_eV": 300, "distance_Å": {"r²SCAN": 0.991, "LDA": 0.987, "PBE0": 0.991, "ωB97M-V": 0.992, "Hartree–Fock": 0.996, "ZBL": 1.032, "Kr–C": 0.966, "Molière": 1.025}, "formulas'_errors_in_%_of_r²SCAN's_distance": {"ZBL": 4.2, "Kr–C": -2.5, "Molière": 3.5}, "of_the_methods_but_Hartree–Fock": {"spread_in_%_of_r²SCAN's_distance": 0.5, "against_ZBL": "all stop the atoms closer together"}}, {"energy_eV": 1000, "distance_Å": {"r²SCAN": 0.74, "LDA": 0.739, "PBE0": 0.74, "ωB97M-V": 0.741, "Hartree–Fock": 0.742, "ZBL": 0.773, "Kr–C": 0.731, "Molière": 0.79}, "formulas'_errors_in_%_of_r²SCAN's_distance": {"ZBL": 4.4, "Kr–C": -1.3, "Molière": 6.8}, "of_the_methods_but_Hartree–Fock": {"spread_in_%_of_r²SCAN's_distance": 0.2, "against_ZBL": "all stop the atoms closer together"}}, {"energy_eV": 3000, "distance_Å": {"r²SCAN": 0.546, "LDA": 0.545, "PBE0": 0.546, "ωB97M-V": 0.546, "Hartree–Fock": 0.546, "ZBL": 0.57, "Kr–C": 0.542, "Molière": 0.59}, "formulas'_errors_in_%_of_r²SCAN's_distance": {"ZBL": 4.4, "Kr–C": -0.8, "Molière": 8.1}, "of_the_methods_but_Hartree–Fock": {"spread_in_%_of_r²SCAN's_distance": 0.1, "against_ZBL": "all stop the atoms closer together"}}]}, "momentum_transfer_cross_section": {"about": "The classical scattering integral of 1 − cos θ over the impact area, at that energy in the centre-of-mass frame, by our own quadrature. A calculated curve counts only where it's positive, so the pair's attraction is left out. The nuclear stopping is the energy that the moving atom loses to one at rest, integrated over the impact area, and so is that area times half its loss in a head-on collision. It's for the elements' mean masses, and leaves out electronic stopping.", "values": [{"energy_eV": 100, "area_Å²": {"r²SCAN": 5.71, "LDA": 5.63, "PBE0": 5.73, "ωB97M-V": 5.75, "Hartree–Fock": 5.87, "MP2": 5.69, "CCSD(T)": 5.75, "ZBL": 6.13, "Kr–C": 5.09, "Molière": 5.47}, "formulas'_errors_in_%_of_r²SCAN's_area": {"ZBL": 7.3, "Kr–C": -10.9, "Molière": -4.3}, "nuclear_stopping": {"Te on Hf": {"energy_in_the_laboratory_eV": 171, "eV_Å²": {"r²SCAN": 476.0, "ZBL": 511.0}}, "Hf on Te": {"energy_in_the_laboratory_eV": 240, "eV_Å²": {"r²SCAN": 666.0, "ZBL": 715.0}}}}, {"energy_eV": 300, "area_Å²": {"r²SCAN": 3.65, "LDA": 3.62, "PBE0": 3.66, "ωB97M-V": 3.66, "Hartree–Fock": 3.7, "ZBL": 3.9, "Kr–C": 3.39, "Molière": 3.76}, "formulas'_errors_in_%_of_r²SCAN's_area": {"ZBL": 6.9, "Kr–C": -7.2, "Molière": 3.0}, "nuclear_stopping": {"Te on Hf": {"energy_in_the_laboratory_eV": 514, "eV_Å²": {"r²SCAN": 914.0, "ZBL": 977.0}}, "Hf on Te": {"energy_in_the_laboratory_eV": 720, "eV_Å²": {"r²SCAN": 1280.0, "ZBL": 1370.0}}}}, {"energy_eV": 1000, "area_Å²": {"r²SCAN": 2.07, "LDA": 2.06, "PBE0": 2.07, "ωB97M-V": 2.07, "Hartree–Fock": 2.08, "ZBL": 2.25, "Kr–C": 2.0, "Molière": 2.32}, "formulas'_errors_in_%_of_r²SCAN's_area": {"ZBL": 8.8, "Kr–C": -3.1, "Molière": 12.0}, "nuclear_stopping": {"Te on Hf": {"energy_in_the_laboratory_eV": 1715, "eV_Å²": {"r²SCAN": 1720.0, "ZBL": 1880.0}}, "Hf on Te": {"energy_in_the_laboratory_eV": 2399, "eV_Å²": {"r²SCAN": 2410.0, "ZBL": 2620.0}}}}, {"energy_eV": 3000, "area_Å²": {"r²SCAN": 1.16, "LDA": 1.16, "PBE0": 1.16, "ωB97M-V": 1.16, "Hartree–Fock": 1.17, "ZBL": 1.27, "Kr–C": 1.14, "Molière": 1.35}, "formulas'_errors_in_%_of_r²SCAN's_area": {"ZBL": 8.9, "Kr–C": -2.0, "Molière": 16.2}, "nuclear_stopping": {"Te on Hf": {"energy_in_the_laboratory_eV": 5145, "eV_Å²": {"r²SCAN": 2910.0, "ZBL": 3170.0}}, "Hf on Te": {"energy_in_the_laboratory_eV": 7196, "eV_Å²": {"r²SCAN": 4070.0, "ZBL": 4430.0}}}}]}, "electronic_states": {"about": "In r²SCAN. The screening is the energy as a share of the bare nuclei's repulsion. The spin is the excess of electrons with one spin over those with the other, or 2S. Where S² is well over S(S + 1), the determinant mixes several spin states, and its spin needn't be the true ground state's. Other methods' spins are given where their lowest configuration's differs. A dipole is positive if the second atom's end is. The next configuration's energy is over the lowest's, and is given only where one that was run lies within 1 eV. It has to differ in its numbers of σ, π, δ or φ electrons, or of doubly filled orbitals.", "values": [{"distance_Å": 0.4, "screening": 0.0608, "electrons": "42 σ, 52 π, 24 δ, 6 φ", "spin": 0, "S²": 1.0, "highest_filled_level_eV": -3.29, "dipole_D": 2.47, "spin_in_other_methods": {"LDA": 2, "PBE0": 2, "ωB97M-V": 2, "Hartree–Fock": 4}, "next_configuration_eV": 0.08, "starts_tried": 19}, {"distance_Å": 0.45, "screening": 0.0471, "electrons": "43 σ, 52 π, 24 δ, 5 φ", "spin": 2, "S²": 2.0, "highest_filled_level_eV": -4.13, "dipole_D": 3.1, "starts_tried": 16}, {"distance_Å": 0.5, "screening": 0.0372, "electrons": "44 σ, 52 π, 24 δ, 4 φ", "spin": 0, "S²": 0.39, "highest_filled_level_eV": -4.26, "dipole_D": 4.32, "spin_in_other_methods": {"Hartree–Fock": 2}, "next_configuration_eV": 0.28, "starts_tried": 13}, {"distance_Å": 0.6, "screening": 0.0242, "electrons": "44 σ, 52 π, 24 δ, 4 φ", "spin": 0, "S²": 0.0, "highest_filled_level_eV": -5.6, "dipole_D": 6.03, "starts_tried": 9}, {"distance_Å": 0.7, "screening": 0.0161, "electrons": "44 σ, 52 π, 24 δ, 4 φ", "spin": 0, "S²": 0.0, "highest_filled_level_eV": -5.53, "dipole_D": 5.29, "starts_tried": 12}, {"distance_Å": 0.8, "screening": 0.0109, "electrons": "44 σ, 52 π, 24 δ, 4 φ", "spin": 0, "S²": 0.0, "highest_filled_level_eV": -5.51, "dipole_D": 4.62, "starts_tried": 11}, {"distance_Å": 0.9, "screening": 0.00751, "electrons": "44 σ, 52 π, 24 δ, 4 φ", "spin": 0, "S²": 0.0, "highest_filled_level_eV": -4.54, "dipole_D": 4.13, "starts_tried": 11}, {"distance_Å": 1.0, "screening": 0.00535, "electrons": "44 σ, 52 π, 24 δ, 4 φ", "spin": 0, "S²": 0.0, "highest_filled_level_eV": -3.72, "dipole_D": 3.63, "spin_in_other_methods": {"Hartree–Fock": 2}, "next_configuration_eV": 0.33, "starts_tried": 17}, {"distance_Å": 1.1, "screening": 0.00386, "electrons": "45 σ, 52 π, 23 δ, 4 φ", "spin": 2, "S²": 2.01, "highest_filled_level_eV": -4.35, "dipole_D": 0.64, "next_configuration_eV": 0.73, "starts_tried": 18}, {"distance_Å": 1.2, "screening": 0.00279, "electrons": "46 σ, 52 π, 22 δ, 4 φ", "spin": 2, "S²": 2.09, "highest_filled_level_eV": -4.12, "dipole_D": -0.73, "spin_in_other_methods": {"Hartree–Fock": 4}, "next_configuration_eV": 0.05, "starts_tried": 59}, {"distance_Å": 1.3, "screening": 0.002, "electrons": "46 σ, 52 π, 22 δ, 4 φ", "spin": 2, "S²": 2.15, "highest_filled_level_eV": -4.14, "dipole_D": -0.61, "next_configuration_eV": 0.76, "starts_tried": 58}, {"distance_Å": 1.4, "screening": 0.00143, "electrons": "46 σ, 52 π, 22 δ, 4 φ", "spin": 2, "S²": 2.27, "highest_filled_level_eV": -4.24, "dipole_D": -0.53, "next_configuration_eV": 0.78, "starts_tried": 55}, {"distance_Å": 1.5, "screening": 0.00103, "electrons": "46 σ, 52 π, 22 δ, 4 φ", "spin": 2, "S²": 2.47, "highest_filled_level_eV": -3.79, "dipole_D": -0.05, "spin_in_other_methods": {"Hartree–Fock": 4}, "next_configuration_eV": 0.12, "starts_tried": 52}, {"distance_Å": 1.6, "screening": 0.000713, "electrons": "47 σ, 52 π, 21 δ, 4 φ", "spin": 2, "S²": 2.01, "highest_filled_level_eV": -4.19, "dipole_D": 1.03, "next_configuration_eV": 0.18, "starts_tried": 51}, {"distance_Å": 1.8, "screening": 0.000272, "electrons": "48 σ, 52 π, 20 δ, 4 φ", "spin": 0, "S²": 0.74, "highest_filled_level_eV": -4.34, "dipole_D": 2.77, "next_configuration_eV": 0.19, "starts_tried": 43}, {"distance_Å": 2.0, "screening": 1.44e-05, "electrons": "48 σ, 52 π, 20 δ, 4 φ", "spin": 0, "S²": 0.66, "highest_filled_level_eV": -4.52, "dipole_D": 3.39, "next_configuration_eV": 0.3, "starts_tried": 41}, {"distance_Å": 2.2, "screening": -0.000125, "electrons": "48 σ, 52 π, 20 δ, 4 φ", "spin": 0, "S²": 0.66, "highest_filled_level_eV": -4.72, "dipole_D": 3.88, "next_configuration_eV": 0.31, "starts_tried": 45}, {"distance_Å": 2.4, "screening": -0.000191, "electrons": "48 σ, 52 π, 20 δ, 4 φ", "spin": 0, "S²": 0.69, "highest_filled_level_eV": -4.93, "dipole_D": 4.49, "next_configuration_eV": 0.26, "starts_tried": 46}]}, "convergence_with_the_basis": [{"distance_Å": 0.5, "r²SCAN_eV": {"double_zeta": 4046.2, "triple_zeta": 4006.8, "quadruple_zeta": 3992.1}, "triple_over_quadruple_in_%": 0.4}, {"distance_Å": 1.0, "r²SCAN_eV": {"double_zeta": 294.9, "triple_zeta": 288.2, "quadruple_zeta": 286.2}, "triple_over_quadruple_in_%": 0.7}, {"distance_Å": 1.6, "r²SCAN_eV": {"double_zeta": 24.24, "triple_zeta": 24.02, "quadruple_zeta": 23.71}, "triple_over_quadruple_in_%": 1.3}, {"distance_Å": 1.8, "r²SCAN_eV": {"double_zeta": 8.227, "triple_zeta": 8.148, "quadruple_zeta": 8.027}, "triple_over_quadruple_in_%": 1.5}], "against_VASP": {"about": "How close VASP's PAW files can come. These are other runs than those above: r²SCAN without spin and with Fermi smearing of 0.3 eV, for the pair and its atoms, so that both codes treat spin and occupations alike. The values are free energies. VASP had its PBE-made files, a cubic box of 11 Å and the stated cutoff. Its error is against PySCF with all electrons, and includes those of its frozen cores, its overlapping spheres, its cutoff and its box, and that of PySCF's basis. The box's reached 3.5% in tests with Cs, at 3 eV. VASP's error is given as a percentage only where the all-electron repulsion is over 3 eV. A null is a run that didn't converge or finish, as VASP's may not where its spheres overlap far.", "values": [{"distance_Å": 1.1, "all_electrons_eV": 188.7, "VASP_eV": {"Te and Hf at 400 eV": 58.15, "Te and Hf_pv at 400 eV": 83.69, "Te_sv_GW and Hf_sv_GW at 900 eV": 199.3}, "error_in_%": {"Te and Hf at 400 eV": -69.2, "Te and Hf_pv at 400 eV": -55.6, "Te_sv_GW and Hf_sv_GW at 900 eV": 5.6}}, {"distance_Å": 1.2, "all_electrons_eV": 124.8, "VASP_eV": {"Te and Hf at 400 eV": 46.87, "Te and Hf_pv at 400 eV": 64.42, "Te_sv_GW and Hf_sv_GW at 900 eV": 130.4}, "error_in_%": {"Te and Hf at 400 eV": -62.5, "Te and Hf_pv at 400 eV": -48.4, "Te_sv_GW and Hf_sv_GW at 900 eV": 4.5}}, {"distance_Å": 1.3, "all_electrons_eV": 82.85, "VASP_eV": {"Te and Hf at 400 eV": 37.75, "Te and Hf_pv at 400 eV": 50.13, "Te_sv_GW and Hf_sv_GW at 900 eV": 85.98}, "error_in_%": {"Te and Hf at 400 eV": -54.4, "Te and Hf_pv at 400 eV": -39.5, "Te_sv_GW and Hf_sv_GW at 900 eV": 3.8}}, {"distance_Å": 1.4, "all_electrons_eV": 55.3, "VASP_eV": {"Te and Hf at 400 eV": 30.39, "Te and Hf_pv at 400 eV": 38.85, "Te_sv_GW and Hf_sv_GW at 900 eV": 57.07}, "error_in_%": {"Te and Hf at 400 eV": -45.0, "Te and Hf_pv at 400 eV": -29.7, "Te_sv_GW and Hf_sv_GW at 900 eV": 3.2}}, {"distance_Å": 1.5, "all_electrons_eV": 36.94, "VASP_eV": {"Te and Hf at 400 eV": 23.99, "Te and Hf_pv at 400 eV": 29.18, "Te_sv_GW and Hf_sv_GW at 900 eV": 37.93}, "error_in_%": {"Te and Hf at 400 eV": -35.1, "Te and Hf_pv at 400 eV": -21.0, "Te_sv_GW and Hf_sv_GW at 900 eV": 2.7}}, {"distance_Å": 1.6, "all_electrons_eV": 23.96, "VASP_eV": {"Te and Hf at 400 eV": 17.69, "Te and Hf_pv at 400 eV": 20.52, "Te_sv_GW and Hf_sv_GW at 900 eV": 24.5}, "error_in_%": {"Te and Hf at 400 eV": -26.2, "Te and Hf_pv at 400 eV": -14.4, "Te_sv_GW and Hf_sv_GW at 900 eV": 2.3}}, {"distance_Å": 1.8, "all_electrons_eV": 8.001, "VASP_eV": {"Te and Hf at 400 eV": 6.393, "Te and Hf_pv at 400 eV": 7.361, "Te_sv_GW and Hf_sv_GW at 900 eV": 8.052}, "error_in_%": {"Te and Hf at 400 eV": -20.1, "Te and Hf_pv at 400 eV": -8.0, "Te_sv_GW and Hf_sv_GW at 900 eV": 0.6}}, {"distance_Å": 2.0, "all_electrons_eV": 0.221, "VASP_eV": {"Te and Hf at 400 eV": -0.354, "Te and Hf_pv at 400 eV": 0.029, "Te_sv_GW and Hf_sv_GW at 900 eV": 0.152}}, {"distance_Å": 2.2, "all_electrons_eV": -3.229, "VASP_eV": {"Te and Hf at 400 eV": -3.453, "Te and Hf_pv at 400 eV": -3.319, "Te_sv_GW and Hf_sv_GW at 900 eV": -3.281}}, {"distance_Å": 2.4, "all_electrons_eV": -4.436, "VASP_eV": {"Te and Hf at 400 eV": -4.492, "Te and Hf_pv at 400 eV": -4.468, "Te_sv_GW and Hf_sv_GW at 900 eV": -4.452}}]}, "run_times": ["a free atom's levels in PySCF, in r²SCAN and then Hartree–Fock, to choose its frozen core, 2 runs (1 atoms): 5 to 20 s each on 16 vCPUs (AMD EPYC).", "all-electron runs of a free atom in PySCF: a search of its configurations in r²SCAN, and then LDA, PBE0, ωB97M-V, Hartree–Fock, MP2 and CCSD(T), 2 runs (1 atoms): 67 to 657 s each on 16 vCPUs (AMD EPYC).", "all-electron runs of the pair at each distance in PySCF: a search of its configurations in r²SCAN, and then LDA, PBE0, ωB97M-V, Hartree–Fock, MP2 and CCSD(T) (2 atoms): 12,507 s on 32 vCPUs (AMD EPYC).", "a search of the pair's configurations, in all-electron Hartree–Fock in PySCF (2 atoms): 6,264 s on 32 vCPUs (AMD EPYC).", "all-electron runs of a free atom in PySCF, from each high-spin filling of its s and d orbitals: r²SCAN, LDA, PBE0, ωB97M-V, Hartree–Fock, MP2 and CCSD(T) (1 atoms): 282 s on 16 vCPUs (AMD EPYC).", "all-electron r²SCAN single points without spin in PySCF, of the pair and its atoms (2 atoms): 394 s on 16 vCPUs (AMD EPYC)."]}